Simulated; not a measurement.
{"formula": "CsV3O6(SeO3)2", "space_group": "P6_3", "property": "refractive index and optical absorption", "method": {"name": "r²SCAN by independent particles, moved to HSE06's gap, without excitons, local fields, phonons or spin–orbit coupling", "program": "dft", "known_error": "In our tests on 54 crystals with direct gaps over 1.2 eV, it missed the refractive index measured below the gap by 3% on average, while Abbe numbers were about a quarter too high, and absorption near the edge was often only half the measured."}, "notes": ["The onsets share the error of HSE06's gap. In our tests on 35 oxides of early transition metals to which it gave over 4 eV, HSE06's gap was always wider than the measured one, mostly an edge of absorption, by 1.0 eV on average.", "The remaining notes are on the crystal's structure and ground state.", "In a chromate or an alkali metal's vanadate, the gap in r²SCAN can be too wide, as four were by 15 to 23% in our tests."], "values": {"refractive_index_at_long_wavelengths": 2.09, "electronic_permittivity": 4.38, "refractive_index_at_589_nm": 2.17, "refractive_index_at_589_nm_by_polarisation": {"across c": 2.27, "along c": 1.96}, "birefringence_at_long_wavelengths": 0.275, "birefringence_at_589_nm": 0.308, "abbe_number": 19, "onset_of_direct_absorption_at_1_per_μm_eV": 4.18, "onset_above_band_gap_eV": 0.15, "onset_of_direct_absorption_at_10_per_μm_eV": 4.57, "direct_absorption_at_589_nm_per_μm": 0, "efficiency_of_an_ideal_solar_cell_0.5_μm_thick_by_direct_absorption_percent": 0.0}, "structure": {"cell": {"a": 7.124, "c": 11.732}, "sites": [["Cs", "2b", "1/3", "2/3", -0.0063], ["V", "6c", 0.1225, 0.3331, 0.3115], ["Se", "2a", 0, 0, 0.0942], ["Se", "2b", "1/3", "2/3", 0.5323], ["O", "6c", 0.0819, 0.5377, 0.2856], ["O", "6c", 0.1164, 0.8663, 0.1572], ["O", "6c", 0.121, 0.8704, 0.8426], ["O", "6c", 0.1995, 0.7834, 0.471]], "relaxed_in": "r²SCAN", "starting_structure": "a measured one from the Crystallography Open Database"}, "ground_state": {"method": "r²SCAN", "program": "dft", "energy_above_hull_meV_per_atom": 0, "magnetic_order": "none"}, "notes_on_the_results": {"notes": ["Every transition is moved up by 1.21 eV, which makes the least direct gap 4.08 eV, as in HSE06. The band gap in HSE06 is 4.03 eV, and without phonons nothing is absorbed between the two.", "The transition across r²SCAN's least direct gap, at M, is forbidden or nearly so: its Kane energy 2|p|²/m is under 0.01 eV. The first transition at that point whose mean Kane energy is 1 eV or more lies 1.02 eV higher.", "Some polarisation reaches 1 per μm at 4.17 eV, and at 4.44 eV all of them do, a spread of 0.27 eV. By axis, it is first reached at 4.17 eV across c and 4.44 eV along c.", "Up to 11 eV, the mean ε₂, smoothed by 0.1 eV, has peaks of 8.0 at 5.2 eV, 4.4 at 7.4 eV and 3.9 at 9.3 eV."]}, "run_times": {"this_property": ["HSE06 single point with band energies (36 atoms, 32 k-points, bands at 2 k-points): 76 s on 16 vCPUs (AMD EPYC).", "r²SCAN single point with independent-particle optics (36 atoms, 48 k-points, 291 bands, k·p interpolation between the k-points): 2.7 min on 4 vCPUs (AMD EPYC).", "r²SCAN single point with independent-particle optics (36 atoms, 48 k-points, 1 k-point for the optics, 87 empty bands): 61 s on 4 vCPUs (AMD EPYC).", "Together these used 35 vCPU-minutes."]}}